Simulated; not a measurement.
{"formula": "Y2ScN3", "space_group": "Immm", "property": "band gap under pressure", "method": {"name": "r²SCAN, from cells of slightly less and more volume with the shape and atoms relaxed, at 0 K", "program": "dft", "known_error": "In our tests of r²SCAN on nine mostly stiff crystals without moments, the gap's dE/d ln V was on average 1.0 eV from the measured one and its dE/dP 7 meV per GPa, though a soft crystal's error per GPa can be many times that."}, "caution": "The crystal's structure or ground state is in some doubt; see the notes after the results.", "structure": {"cell": {"a": 3.366, "b": 4.789, "c": 10.121}, "sites": [["Y", "4i", 0, 0, 0.3346], ["Sc", "2a", 0, 0, 0], ["N", "2d", 0.5, 0, 0.5], ["N", "4j", 0.5, 0, 0.1577]], "relaxed_in": "r²SCAN", "starting_structure": "a calculated one from the Alexandria database"}, "values": {"gap_slope_with_pressure_meV_per_GPa": -9.4, "gap_slope_with_log_volume_eV": 1.69, "least_direct_gap_slope_with_log_volume_eV": 2.55, "hydrostatic_bulk_modulus_GPa": 180}, "ground_state": {"method": "r²SCAN", "program": "dft", "energy_above_hull_meV_per_atom": 59, "band_gap_eV": 0.5, "magnetic_order": "none"}, "notes_on_the_results": {"notes": ["With 2% less and more volume (steps of 0.02 in ln V), and the shape and atoms relaxed, the pressure changes by +3.75 and −3.45 GPa, which is a bulk modulus of 180 GPa. Each 1% of volume changes a by 0.33%, b by 0.34% and c by 0.33%.", "The r²SCAN gap changes by −35 meV when squeezed and by +33 meV when stretched, so dE/d ln V is 1.69 eV and dE/dP is −9.4 meV per GPa.", "The least direct gap changes by −53 meV when squeezed and by +49 meV when stretched, so its dE/d ln V is 2.55 eV and its dE/dP is −14.2 meV per GPa.", "The remaining notes are on the crystal's structure and ground state.", "In r²SCAN, a gap as narrow as this crystal's is often half the real one, or less."]}, "run_times": {"this_property": ["r²SCAN relaxation in a fixed cell, 6 runs (6 atoms, 480 k-points): from 10 s (1 step) to 18 s (4 steps) on 4 vCPUs (AMD EPYC), summing to 86 s.", "r²SCAN single point with band energies, 3 runs (6 atoms, 243 k-points): from 12 s (bands at 42 k-points) to 13 s (bands at 62 k-points) on 4 vCPUs (AMD EPYC), summing to 38 s.", "Together these used 8.3 vCPU-minutes."]}}